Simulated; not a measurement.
{"material": "Two layers of GaS, parallel, at −2% biaxial strain", "series": ["Two layers of GaS, parallel: the biaxial strain changes"], "method": "Plane-wave PAW DFT in VASP, with static nuclei and a dipole correction, for a free-standing stack. It's relaxed in r²SCAN+rVV10 at 480 eV and 12×12 k-points, and again in each of rev-vdW-DF2, optB86b-vdW and LDA, on that method's own lattice. The lattice is the lone layer's, with the stated strain (positive is tensile). HSE06-D3(BJ) gives single points on the r²SCAN+rVV10 structures, at 350 eV and 9×9 k-points. Levels are generalised Kohn–Sham ones, on the mesh and the lines of symmetry, or for HSE06 on its mesh and at the main method's edges and valleys. Spin–orbit coupling is left out unless it's named, and starts with spin were tried in r²SCAN+rVV10. Each layer's type of structure is assumed, and it may never have been made in that form. The whole upper layer is shifted along the cell's long diagonal, and at each shift only its mean place in the plane is held. Each stacking keeps its symmetry, which in the hollows is threefold. Barriers and stresses are read from a Fourier series through those energies and slopes. Real bilayers switch by moving their walls, so the barrier gives no coercive field. The FFT grids are set by hand, so that compared runs share them, and VASP warns wherever one is under its accurate size.", "definitions": "In the eclipsed stacking the facing anions lie over each other, and the hollow ones are a third and two thirds of the cell's long diagonal from it. A stacking's letters are its planes' sites from the bottom, with capitals for the anions and a space between layers. Two layers are parallel if the sites run the same way from the first plane of each to its second. The binding energy is against the layers alone on the same lattice, per area of one interface, and a spacing is between the facing planes of atoms. The potential's step is the electrostatic potential in the vacuum above less that below, and so is positive where the dipole points up. An electron's vacuum level is that much higher below than above. The polarisation is the dipole per area, which is ε₀ times the step. The moved electrons are those that cross the middle of a gap as the layers are put together.", "known_errors": ["Against measurements, r²SCAN+rVV10's mean absolute error, as a share of their mean, is 16% for the steps of BN's and four dichalcogenides' parallel stacks of 2 to 6 layers (chiefly Wang et al., arXiv:2108.07659, and Cao et al., arXiv:2407.20303; 14 values, mostly too low; 18% in changes between like cases, with 13 of 16 the right way; mark met); 2.8% for a BN bilayer's steps up to 1.7 GPa (arXiv:2609.30491; 5 values, mostly too high; 13% in changes between like cases, with 10 of 10 the right way; mark met); 6% for the splittings at K between the layers of WSe₂ (2 values; 36% in changes between like cases, with 1 of 1 the right way; mark met); 7% for bilayers' shear modes (10 values, mostly too low; 29% in changes between like cases, with 4 of 4 the right way; mark met); 6% for their breathing modes (7 values, mostly too low; 48% in changes between like cases, with 5 of 5 the right way; mark met); 51% for a shear wall's width in WS₂ (Weston et al., arXiv:1911.12664, who don't define it; 1 value, too high; mark missed); 0.3% for hexagonal layers' lattice constants, against their bulk crystals' (11 values, mostly too high; 2.2% in changes between like cases, with 53 of 53 the right way; mark met); 1.6% for the distances between layers' middles, against their bulk crystals' (13 values, mostly too high; 3.4% in changes between like cases, with 67 of 67 the right way; mark met). The marks are our own, and were set beforehand.", "Barriers and binding energies weren't checked against measurements. In an early sample of these bilayers, the bridge's energy differs from the RPA's by 6% (40 cases, and 30% at worst) in r²SCAN+rVV10, and by 77% (40 cases, mostly above, and 124% at worst) in HSE06-D3(BJ). Neither the RPA nor HSE06-D3(BJ) has its own spacings, on which that energy depends steeply.", "The LDA has no long-range dispersion. Its binding energies in an early sample of bilayers differ from r²SCAN+rVV10's by 34% (144 cases, mostly below, and 50% at worst).", "In an early sample, Quantum ESPRESSO differs from VASP by 7% (47 cases, mostly below, and at worst −9.9 against +1.9 mV) in the step, and 11% (56 cases, mostly below, and 18% at worst) in the bridge's energy. Each such percentage is the sum of the differences' sizes over the sum of the values'. A later case can differ by more than the sample's worst.", "A Janus layer's own step differs between the codes through Quantum ESPRESSO's potentials, which were made for PBE. In one MoSSe layer its step is 11% under VASP's with PseudoDojo's and 5% over with SG15's, while harder potentials move VASP's by under 2%.", "Band edges and gaps weren't checked against measurements. These methods' gaps, HSE06's included, are usually under a free layer's quasiparticle gap."], "layers_from_the_bottom": [{"layer": "GaS", "structure": "of GaSe's type", "r²SCAN+rVV10": {"own_lattice_constant_A": 3.576, "strain_percent": -2.0, "size_of_its_own_step_V": 0.0}}], "symmetry": "The two hollow stackings are each other's mirror images, with the same energy and opposite dipoles. So only the first is listed, and the bridge and the eclipsed stacking have no vertical dipole.", "lattice_constant_A": {"r²SCAN+rVV10": 3.505, "rev-vdW-DF2": 3.528, "optB86b-vdW": 3.52, "LDA": 3.462}, "binding_energy_in_the_lower_hollow_meV_per_A2": {"r²SCAN+rVV10": 15.62, "LDA": 8.29}, "stackings": {"first hollow": {"sites": "AbbA BccB", "spacing_A": {"r²SCAN+rVV10": 3.219, "rev-vdW-DF2": 3.149, "optB86b-vdW": 3.156, "LDA": 3.049}, "potential's_step_mV": {"r²SCAN+rVV10": -12.3, "rev-vdW-DF2": -18.7, "optB86b-vdW": -17.1, "LDA": -24.9, "HSE06-D3(BJ)": -9.5}, "upward_force_left_on_the_upper_layer_eV_per_A_per_cell": {"HSE06-D3(BJ)": -0.069}, "electrons_moved_up_1e12_per_cm2": {"r²SCAN+rVV10": [0.5]}, "rise_of_the_mean_potential_at_the_atoms_between_the_layers_mV": {"r²SCAN+rVV10": -12.3, "rev-vdW-DF2": -18.2, "rev-vdW-DF2 with spin–orbit coupling": -18.2, "optB86b-vdW": -16.9, "LDA": -24.7, "HSE06": -9.3}, "shear_mode_of_rigid_layers_per_cm": {"r²SCAN+rVV10": 15.3, "rev-vdW-DF2": 15.5, "optB86b-vdW": 15.5, "LDA": 16.0}, "breathing_mode_of_rigid_layers_per_cm": {"r²SCAN+rVV10": 29.4, "rev-vdW-DF2": 29.9, "optB86b-vdW": 29.9, "LDA": 29.0}, "gap_eV": {"r²SCAN+rVV10": 2.576, "rev-vdW-DF2": 2.247, "rev-vdW-DF2 with spin–orbit coupling": 2.245, "optB86b-vdW": 2.279, "LDA": 2.164, "HSE06": 3.046}, "valence_and_conduction_edges_against_the_vacuum_above_eV": {"r²SCAN+rVV10": [-6.338, -3.762], "rev-vdW-DF2": [-6.271, -4.024], "rev-vdW-DF2 with spin–orbit coupling": [-6.269, -4.024], "optB86b-vdW": [-6.251, -3.972], "LDA": [-6.221, -4.057], "HSE06": [-6.656, -3.61]}, "their_places": {"r²SCAN+rVV10": ["0.20 of the way from Γ to K, with 49% and 51% on the layers from the bottom", "M, with 49% and 51% on the layers from the bottom"], "rev-vdW-DF2 with spin–orbit coupling": ["0.20 of the way from Γ to K, with 49% and 51% on the layers from the bottom", "M, with 53% and 47% on the layers from the bottom"], "HSE06": ["0.20 of the way from Γ to K, with 49% and 51% on the layers from the bottom", "M, with 49% and 51% on the layers from the bottom"]}}, "bridge": {"sites": "midway between the hollows", "energy_over_the_first_hollow_meV_per_cell": {"r²SCAN+rVV10": 11.73, "LDA": 11.55, "HSE06-D3(BJ)": 16.79}, "spacing_A": {"r²SCAN+rVV10": 3.32, "LDA": 3.173}, "upward_force_left_on_the_upper_layer_eV_per_A_per_cell": {"HSE06-D3(BJ)": -0.067}}, "eclipsed": {"sites": "AbbA AbbA", "energy_over_the_first_hollow_meV_per_cell": {"r²SCAN+rVV10": 57.92, "optB86b-vdW": 59.38, "LDA": 46.36, "HSE06-D3(BJ)": 85.29}, "spacing_A": {"r²SCAN+rVV10": 3.808, "rev-vdW-DF2": 3.726, "optB86b-vdW": 3.719, "LDA": 3.712}, "upward_force_left_on_the_upper_layer_eV_per_A_per_cell": {"HSE06-D3(BJ)": -0.066}}}, "sliding_between_the_hollows": {"change_in_the_step_from_the_first_to_the_second_mV": {"r²SCAN+rVV10": 24.7, "rev-vdW-DF2": 37.4, "optB86b-vdW": 34.2, "LDA": 49.8, "HSE06-D3(BJ)": 19.1}, "half_the_change_in_polarisation_pC_per_m": {"r²SCAN+rVV10": 0.109, "rev-vdW-DF2": 0.166, "optB86b-vdW": 0.152, "LDA": 0.22, "HSE06-D3(BJ)": 0.084}, "methods_agree_on_that_change's_sign": "yes", "barrier_from_the_lower_hollow_meV_per_cell": {"r²SCAN+rVV10": 11.73, "LDA": 11.55}, "barrier_from_the_lower_hollow_meV_per_A2": {"r²SCAN+rVV10": 1.103, "LDA": 1.113}, "largest_shear_stress_out_of_the_lower_hollow_MPa": {"r²SCAN+rVV10": 274.0, "optB86b-vdW": 281.0, "LDA": 283.0}}, "lone_wall_between_opposite_domains": {"model": "These are worked out from each method's sliding curve and the layer's stiffness, by the continuum Frenkel–Kontorova model of two flat sheets that share the strain, and not from a cell with a wall in it. A shear wall runs along the slip, and a tensile one across it. The width is the slip over its steepest gradient.", "layer's_C11_and_C12_N_per_m": {"r²SCAN+rVV10": [108.8, 31.2], "rev-vdW-DF2": [97.8, 25.5], "optB86b-vdW": [99.1, 26.2], "LDA": [107.0, 29.1]}, "shear_wall's_energy_eV_per_nm": {"r²SCAN+rVV10": 0.695, "rev-vdW-DF2": 0.681, "optB86b-vdW": 0.687, "LDA": 0.7}, "shear_wall's_width_nm": {"r²SCAN+rVV10": 4.74, "rev-vdW-DF2": 4.58, "optB86b-vdW": 4.56, "LDA": 4.67}, "tensile_wall's_energy_eV_per_nm": {"r²SCAN+rVV10": 1.164, "rev-vdW-DF2": 1.12, "optB86b-vdW": 1.132, "LDA": 1.16}, "tensile_wall's_width_nm": {"r²SCAN+rVV10": 7.94, "rev-vdW-DF2": 7.54, "optB86b-vdW": 7.51, "LDA": 7.74}}, "r²SCAN+rVV10_along_the_long_diagonal": {"shift_from_the_eclipsed_stacking_A": [0.0, 1.012, 2.024, 2.529, 3.035], "energy_meV_per_cell": [57.92, 35.63, 0.0, 6.6, 11.73], "spacing_A": [3.808, 3.544, 3.219, 3.269, 3.32], "potential's_step_mV": [0.0, -1.9, -12.3, -7.7, 0.0]}, "r²SCAN+rVV10_structure_in_the_first_hollow": {"cell_A": [[3.0353, -1.7524, 0.0], [3.0353, 1.7524, 0.0], [0.0, 0.0, 27.0]], "fractional_positions": {"S": "0.0000 0.0000 0.2680; 0.0000 0.0000 0.4404; 0.3333 0.3333 0.5596; 0.3333 0.3333 0.7320", "Ga": "0.3333 0.3333 0.3091; 0.3333 0.3333 0.3993; 0.6667 0.6667 0.6007; 0.6667 0.6667 0.6909"}}, "run_times": ["r²SCAN+rVV10 relaxation in VASP, 4 runs (4 atoms): 175 to 464 s each on 8 vCPUs (AMD EPYC, Intel Xeon).", "r²SCAN+rVV10 relaxation in VASP, 4 runs (4 to 8 atoms): 376 to 1,316 s each on 16 vCPUs (AMD EPYC).", "r²SCAN+rVV10 relaxation in VASP, 4 runs (8 atoms): 676 to 1,134 s each on 32 vCPUs (AMD EPYC, Intel Xeon).", "r²SCAN+rVV10 single point and bands in VASP (8 atoms): 238 s on 32 vCPUs (AMD EPYC).", "r²SCAN+rVV10 single points in VASP (8 atoms): 1,199 s on 16 vCPUs (AMD EPYC).", "rev-vdW-DF2 relaxation in VASP, 7 runs (4 to 8 atoms): 74 to 343 s each on 8 vCPUs (AMD EPYC, Intel Xeon).", "rev-vdW-DF2 relaxation in VASP, 3 runs (8 atoms): 295 to 561 s each on 16 vCPUs (AMD EPYC, Intel Xeon).", "rev-vdW-DF2 single point and bands in VASP (8 atoms): 186 s on 16 vCPUs (Intel Xeon).", "rev-vdW-DF2 single point and bands with spin–orbit coupling in VASP (8 atoms): 626 s on 32 vCPUs (AMD EPYC).", "rev-vdW-DF2 single points in VASP (8 atoms): 632 s on 8 vCPUs (AMD EPYC).", "optB86b-vdW relaxation in VASP, 7 runs (4 to 8 atoms): 81 to 467 s each on 8 vCPUs (AMD EPYC, Intel Xeon).", "optB86b-vdW relaxation in VASP, 3 runs (8 atoms): 327 to 608 s each on 16 vCPUs (AMD EPYC, Intel Xeon).", "optB86b-vdW single point and bands in VASP (8 atoms): 168 s on 16 vCPUs (Intel Xeon).", "optB86b-vdW single points in VASP (8 atoms): 747 s on 8 vCPUs (AMD EPYC).", "LDA relaxation in VASP, 7 runs (4 to 8 atoms): 42 to 175 s each on 8 vCPUs (AMD EPYC, Intel Xeon).", "LDA relaxation in VASP, 3 runs (8 atoms): 216 to 326 s each on 16 vCPUs (AMD EPYC, Intel Xeon).", "LDA single point and bands in VASP (8 atoms): 87 s on 16 vCPUs (AMD EPYC).", "LDA single points in VASP (8 atoms): 332 s on 8 vCPUs (Intel Xeon).", "HSE06-D3(BJ) single point in VASP, 3 runs (8 atoms): 1,796 to 2,926 s each on 32 vCPUs (AMD EPYC, Intel Xeon).", "r²SCAN+rVV10 single points with spin in VASP (8 atoms): 1,554 s on 16 vCPUs (Intel Xeon).", "r²SCAN+rVV10 single points of the layers, together and alone, in VASP (8 atoms): 375 s on 16 vCPUs (AMD EPYC)."]}